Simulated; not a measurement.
{"formula": "NaTl2V3F12", "space_group": "R-3m", "property": "magnetic ordering temperature, exchange couplings and magnons", "method": {"name": "r²SCAN+U (U = 1 eV on V) fit to collinear orders' energies, with a classical Monte Carlo", "program": "The DFT code and UppASD 6.0.2", "known_error": "On oxides and fluorides with a U it was mostly too low, and came within a quarter of the measured ordering temperature for 7 of 9 in our first test but only 1 of 11 in a second, where it gave 0.1 to 2 times the measured one, and it was far too high for a ferromagnetic iodide."}, "notes": ["These values belong to the calculated collinear order, which may well not be the real one, and another order would have others.", "The couplings are from the energies of collinear orders, with the relaxed crystal held. 14 runs were made, in cells of up to 36 atoms. The k-meshes have 24 to 50 points.", "The Curie–Weiss temperature is much rougher than an ordering temperature, and can have the wrong sign where couplings compete.", "A coupling's neighbours are the number of such pairs that an atom of its first site has, on average.", "With the same couplings, quantum spins S would have mean-field and Curie–Weiss temperatures (S + 1)/S times as large as these classical ones.", "With a U the couplings and magnons may still be too strong. Classical spins order too low, which can hide that in the temperature.", "The values leave out spin–orbit coupling.", "The remaining notes are on the crystal's structure and ground state.", "In our tests on five chlorides and bromides, the gap in r²SCAN with a U was up to 1.5 eV too narrow. We have tested no fluoride, whose gap may be several eV too narrow.", "r²SCAN+U can choose the wrong magnetic order, or give one to a crystal that really has none."], "caution": "Some of these results are doubtful; see the notes after them.", "structure": {"cell": {"a": 7.484, "c": 17.331}, "sites": [["Na", "3a", 0, 0, 0], ["Tl", "6c", 0, 0, 0.3694], ["V", "9d", 0.5, 0, 0.5], ["F", "18h", 0.1268, 0.8732, 0.1647], ["F", "18h", 0.1684, 0.8316, 0.9426]], "relaxed_in": "r²SCAN+U (U = 1 eV on V)", "starting_structure": "a calculated one from the Alexandria database"}, "values": {"curie_temperature_K": 12, "mean_field_temperature_K": 30, "curie_weiss_temperature_K": 30, "model_keeps_the_order": true, "magnon_bandwidth_meV": 12, "mean_spins_with_what_they_induce_μB": {"V": 2.0}, "chief_couplings": [{"pair": "V–V", "distance_Å": 3.74, "neighbours": 4, "J_meV": 1.93}, {"pair": "V–V", "distance_Å": 7.48, "neighbours": 4, "J_meV": 0.04}]}, "ground_state": {"method": "r²SCAN+U", "program": "dft", "energy_above_hull_meV_per_atom": 15, "magnetic_order": "ferromagnetic", "kind_of_order_is_decided_in_this_method": false}, "notes_on_the_results": {"notes": ["They are fitted to E = −Σ J e·e over pairs of unit vectors, so a positive J favours parallel spins. There are 7 couplings, out to 7.5 Å, which take in those of longer bonds. Of the couplings, 5 are too small to tell from none, and taken as none. The fit misses the energies by 0.01 meV per spin, where those energies span 5.3 meV per spin.", "All of one atom's couplings add up to: V +7.88 meV.", "In the model this order is stable against every small turn, so no spiral, canting or other order lies lower.", "In one direction its order has next to no stiffness, since its layers or chains are hardly coupled or since couplings cancel, and a lone layer or chain of such spins never quite orders. So the Monte Carlo's figure is only an estimate: the temperature at which the order spreads across the finite sample that was simulated, or across one of its layers. Whether and where the real crystal orders would depend on its anisotropy and on quantum fluctuations, which are left out.", "The magnons are from linear spin-wave theory without anisotropy, and some spins twist almost freely, at least in one direction, so no stiffness is given for the long waves.", "The remaining notes are on the crystal's structure and ground state.", "The magnetic order is undecided, since the lowest states are too close to rank with confidence."]}, "run_times": {"this_property": ["r²SCAN+U single point, 12 runs (36 atoms, spin-polarised): from 9 s (25 k-points) to 56 s (24 k-points) on 16 vCPUs, summing to 5.5 min.", "r²SCAN+U single point, 2 runs (18 atoms, 50 k-points, spin-polarised): 15 to 32 s each on 4 vCPUs (Intel Xeon).", "UppASD, classical Heisenberg Monte Carlo temperature scan with the model's ground state and spin waves (3 spins and 12 couplings per cell, supercells of some thousands of spins): 26 s on 16 vCPUs (Intel Xeon).", "Together these used 99 vCPU-minutes."]}}